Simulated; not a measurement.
{"formula": "SrSb2F12", "space_group": "P-1", "property": "refractive index and optical absorption", "method": {"name": "r²SCAN+rVV10 by independent particles, moved to HSE06's gap, without excitons, local fields, phonons or spin–orbit coupling", "program": "dft", "known_error": "In our tests on 54 crystals with direct gaps over 1.2 eV, it missed the refractive index measured below the gap by 3% on average, while Abbe numbers were about a quarter too high, and absorption near the edge was often only half the measured."}, "notes": ["Local fields would lower the index and the absorption most for light polarised perpendicular to its layers. In our tests on four layered semiconductors, that index less the one within the layers was 0.2 to 0.6 too high, so a large birefringence may be half the real one, and a small one many times too small or of the wrong sign. If p, d or f levels of Sb form a band edge, spin–orbit coupling mixes them, which can brighten a weak or forbidden transition, though not one that parity forbids, and can shrink the spread between polarisations.", "The onsets rest on HSE06's gap, which is too narrow in such halides, and leave out excitons, which lower a real edge and so take back part of that error. In our tests on five, that gap lay from 1.5 eV under the measured edge of absorption to 0.3 above it.", "The remaining notes are on the crystal's structure and ground state.", "The gap of a halide in r²SCAN+rVV10 is typically 25 to 35% too narrow, by our tests."], "caution": "The crystal's structure or ground state is in some doubt; see the notes after the results.", "structure": {"cell": {"a": 4.785, "b": 4.815, "c": 8.762, "alpha": 100.92, "beta": 91.37, "gamma": 97.77}, "sites": [["Sr", "1a", 0, 0, 0], ["Sb", "2i", 0.4113, 0.3062, 0.7246], ["F", "2i", 0.1704, 0.9541, 0.717], ["F", "2i", 0.1295, 0.4531, 0.8615], ["F", "2i", 0.2404, 0.4049, 0.555], ["F", "2i", 0.3559, 0.3358, 0.2115], ["F", "2i", 0.3041, 0.8594, 0.3832], ["F", "2i", 0.4425, 0.7946, 0.0872]], "relaxed_in": "r²SCAN+rVV10", "starting_structure": "a guess, made by putting other elements into another crystal's structure, and relaxing or resizing it with learned potentials"}, "values": {"refractive_index_at_long_wavelengths": 1.49, "electronic_permittivity": 2.22, "refractive_index_at_589_nm": 1.5, "refractive_index_at_589_nm_by_polarisation": {"at 42° from b": 1.49, "at 23° from a": 1.5, "at 28° from c": 1.51}, "birefringence_at_long_wavelengths": 0.017, "birefringence_at_589_nm": 0.018, "abbe_number": 87, "onset_of_direct_absorption_at_1_per_μm_eV": 7.38, "onset_above_band_gap_eV": 0.14, "onset_of_direct_absorption_at_10_per_μm_eV": 7.85, "direct_absorption_at_589_nm_per_μm": 0, "efficiency_of_an_ideal_solar_cell_0.5_μm_thick_by_direct_absorption_percent": 0.0}, "ground_state": {"method": "r²SCAN+rVV10", "program": "dft", "energy_above_hull_meV_per_atom": 0, "magnetic_order": "none"}, "notes_on_the_results": {"notes": ["Every transition is moved up by 1.51 eV, which makes the least direct gap 7.24 eV, as in HSE06. That is also its band gap.", "The transition across r²SCAN+rVV10's least direct gap, at Γ, is weak: its Kane energy 2|p|²/m is 0.47 eV, as a mean over polarisations. The first transition at that point whose mean Kane energy is 1 eV or more lies 0.19 eV higher.", "Some polarisation reaches 1 per μm at 7.27 eV, and at 7.45 eV all of them do, a spread of 0.18 eV. The first polarisation lies nearly perpendicular to the bc plane and the last at 27° from c, 82° apart.", "Up to 14 eV, the mean ε₂, smoothed, has peaks of 1.1 at 9.1 eV and 3.0 at 12.0 eV.", "The remaining notes are on the crystal's structure and ground state.", "The crystal's relaxation moved far from the starting structure."]}, "run_times": {"this_property": ["HSE06 single point with band energies (15 atoms, 32 k-points, bands at 5 k-points): 20 s on 16 vCPUs (AMD EPYC).", "r²SCAN+rVV10 single point with independent-particle optics, 2 runs (15 atoms, 96 k-points): 13 s (1 k-point for the optics, 36 empty bands) and 1.7 min (52 empty bands) on 16 vCPUs (AMD EPYC).", "Together these used 37 vCPU-minutes."]}}